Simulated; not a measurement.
{"formula": "HoAgS2", "space_group": "P4_12_12", "property": "orbital make-up of the electronic states", "method": {"name": "r²SCAN, with Löwdin's projections of the states", "program": "our DFT code", "known_error": "In our tests on 61 crystals, our DFT code and VASP agreed within 0.05 eV on a centre and 1 point on a share nine times in ten, but another choice of orbitals often changes a share by 10 to 60% of itself, and typically moves a centre by 0.1 eV, or by 0.3 for an early metal's d and 0.7 for a metal's p."}, "notes": ["Our DFT code projects the states on free atoms' orbitals, made orthogonal by Löwdin's method, and our own script averages over energy, so counts and shares are approximate.", "A shell's centre is the mean energy of the middle 80% of its filled states, over all its element's atoms, and its marks are the means around their 10% and 90% points. Its count includes its share of the bonds, so a formally empty shell has one too.", "Energies are from the valence-band top, and states are counted down to −12 eV, or −17 for Ho 5d and S 3p. A shell may have gaps between its marks, so its centre is a mean and needn't be a level. Weight in a distant band can pull a mark far out, and the centre too.", "The shares of the highest filled and the lowest empty state are means over any states that are degenerate with them. Those within 0.3 eV can differ, since a flatter band nearby can outweigh that state.", "The rest of the states lies in shells that aren't named, such as most elements' outer s, or in no orbital, as between the atoms. At the lowest empty state it is so large that the named shells are a poor description. Most metals' empty p shells aren't projected on, so their neighbours' counts and shares take in part of that weight.", "The d shell of Ho is wide enough to take in part of the neighbours' states, so its weight in the filled states can be too high.", "The remaining notes are on the crystal's structure and ground state.", "Ho is calculated as trivalent, with its 4f electrons held in the core, so their moment and levels are left out. Its PAW file is pslibrary's, regenerated with an added f projector that was set by agreement with VASP.", "r²SCAN puts Cu's and Ag's filled d levels too high, so such a compound's gap is typically 0.6 to 1.1 eV too narrow, and can close."], "structure": {"cell": {"a": 7.6, "c": 12.378}, "sites": [["Ag", "8b", 0.0165, 0.2612, 0.1863], ["Ho", "8b", 0.001, 0.2502, 0.628], ["S", "8b", 0.0187, 0.2312, 0.8492], ["S", "8b", 0.0226, 0.2722, 0.4074]], "relaxed_in": "r²SCAN", "starting_structure": "a measured one from the Crystallography Open Database"}, "values": {"filled_shells": {"Ag 4d": {"electrons_per_atom": 9.8, "centre_eV": -3.56, "lower_mark_eV": -4.8, "upper_mark_eV": -1.9}, "Ho 5d": {"electrons_per_atom": 1.8, "centre_eV": null, "lower_mark_eV": null, "upper_mark_eV": -1.9}, "S 3p": {"electrons_per_atom": 4.8, "centre_eV": -3.06, "lower_mark_eV": -4.9, "upper_mark_eV": -1.2}}, "shares_within_0.3_eV_of_the_valence_band_top_percent": {"S 3p": 61, "Ag 4d": 28, "Ho 5d": 3, "the rest": 9}, "shares_within_0.3_eV_of_the_conduction_band_bottom_percent": {"Ho 5d": 70, "S 3p": 7, "Ag 4d": 2, "the rest": 21}, "shares_of_the_highest_filled_state_percent": {"S 3p": 61, "Ag 4d": 28, "Ho 5d": 1, "the rest": 10}, "shares_of_the_lowest_empty_state_percent": {"S 3p": 15, "Ag 4d": 6, "Ho 5d": 5, "the rest": 75}}, "ground_state": {"method": "r²SCAN", "program": "our DFT code", "energy_above_hull_meV_per_atom": 0, "magnetic_order_without_4f_moments": "none"}, "notes_on_the_results": {"notes": ["Part of Ho 5d lies far down, among the s bands, which pull its lower mark down to −12.7 eV, and can pull its centre too, which comes out at −4.42 eV, so neither is given as a value.", "The remaining notes are on the crystal's structure and ground state.", "The crystal's relaxation began in space group P2_1 with 32 atoms in the primitive cell, and ended within 0.03 Å of the higher symmetry of space group P4_12_12."]}, "run_times": {"this_property": ["Our DFT code, r²SCAN single point with density of states (32 atoms, 48 k-points, 320-point k-mesh for the density of states): 4.7 min on 16 vCPUs (AMD EPYC)."]}}